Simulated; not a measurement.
{"formula": "InGa3O6", "space_group": "Cm", "property": "point defect", "of": {"defect": "Cl on O's site", "site": ["O", "2a", 0.3065, 0, 0.4133]}, "method": {"name": "HSE06 supercell at one k-point, with the atoms held where r²SCAN left them after a search in PBEsol, and corrected for its size", "program": "VASP 6.6.1, with our DFT code for the band gap and the permittivities, and pydefect 0.10.1 for the correction", "known_error": "Twenty donors' levels were 0.13 eV from measured ones on average, but the eight deeper than 0.1 eV were 0.3 off and the worst 1.2."}, "notes": ["Only the nearest neighbours are listed, so longer bonds may be left out.", "The remaining notes are on the crystal's structure and ground state.", "The gap of an oxide of Zn, Cd, In or tetravalent Sn in r²SCAN is often half the real one."], "caution": "Some of these results are doubtful; see the notes after them.", "structure": {"cell": {"a": 11.506, "b": 3.174, "c": 6.763, "beta": 109.02}, "sites": [["In", "2a", 0, 0, 0], ["Ga", "2a", 0.2506, 0, 0.656], ["Ga", "2a", 0.4943, 0, 0.5226], ["Ga", "2a", 0.7876, 0, 0.2452], ["O", "2a", 0.3602, 0, 0.9164], ["O", "2a", 0.3065, 0, 0.4133], ["O", "2a", 0.6669, 0, 0.5822], ["O", "2a", 0.6329, 0, 0.074], ["O", "2a", 0.9572, 0, 0.291], ["O", "2a", 0.9924, 0, 0.6826]], "relaxed_in": "r²SCAN", "starting_structure": "a calculated one from the Alexandria database"}, "values": {"host_band_gap_eV": 3.35, "stable_charges": [1, 0], "transition_levels": [{"charges": "+1/0", "above_valence_band_eV": 3.33, "below_conduction_band_eV": 0.02, "kind": "shallow donor"}]}, "ground_state": {"method": "r²SCAN", "program": "our DFT code", "energy_above_hull_meV_per_atom": 96, "magnetic_order": "none"}, "notes_on_the_results": {"notes": ["The perfect crystal gains by a distortion that a defect or a carrier set off in another calculation, so it is probably unstable at 0 K, and these numbers are for the undistorted form.", "Charges from +1 to −1 were calculated, in a supercell of 90 atoms whose images lie 9.5 Å apart. There, at one mean-value k-point, away from Γ, VASP relaxed twelve defect structures with PBEsol, and then, with r²SCAN, the best at each charge that the defect held. A relaxation stops, often at its first step in the second functional, once it is predicted to gain under 4 meV more in the first or 8 meV in the second, and that gain is counted. One that runs out of steps may have up to 50 meV left. The size correction (after Kumagai and Oba) uses a static permittivity of 10.1 to 19.0 by axis. Of three sites it is on the one that is lowest at a charge of +1, by 0.02 and 0.28 eV in PBEsol. Its other charges were started only there, and on another site its levels may differ. Of the six sites that O has, only three were calculated.", "VASP then ran HSE06 on two of the defect's structures and on the perfect cell, with the atoms held. Those are the states that were stable in r²SCAN or might become so, and the hybrid hasn't tested any other charge. The valence-band top is the perfect cell's highest level, moved by r²SCAN's step from its k-point to the true top, and the gap of 3.3 eV is HSE06's by our DFT code.", "As the Fermi level rises through the gap, the defect's charge goes from +1 to 0. (+1/0) is shallow: no deeper state of its electron was found, and a hydrogen-like model with a calculated band mass of 0.25 free-electron masses binds it by roughly 0.019 eV. No negative state was found to be stable in the gap.", "Counting from the valence-band top, the study from r²SCAN's energies, in the same gap, has (+1/0) shallow, about 0.019 eV from the conduction-band bottom by a hydrogen-like model.", "At a charge of +1, it has 3 Ga at 2.38 Å and 2 O at 2.84 Å, where O had 4 Ga at 1.92 to 2.04 Å and 2 O at 2.76 Å (of which 1 Ga is now 3.35 Å away), and lies 0.3 Å off the site, and one Ga atom has moved 1.5 Å away from the defect's site.", "In HSE06 some of the charge is in a band at a charge of 0, so that state is left out.", "At a charge of −1 the extra electrons spread widely from each of the search's usual starting structures that settled in PBEsol, whose conduction band lies too low. So four distorted starting structures were relaxed again at a k-point where that band lies 1.08 eV higher. None gave a settled structure with those electrons localised in the gap. A DX centre isn't ruled out.", "These further numbers aren't settled. A state at a charge of 0 isn't counted, since some of the charge is in a band. If it is counted, then by HSE06's own states, at +1 and 0, (+1/0) lies 1.28 eV inside the conduction band. The energy of so spread an electron depends on the cell. At its one k-point, the perfect crystal's lowest empty level lies 0.80 eV above the conduction-band bottom, and the electron gains up to 0.12 eV by exchange with itself.", "A shallow level's depth isn't the hybrid's own, since the model takes its mass and permittivity from the study in r²SCAN. HSE06 often makes so wide a gap too narrow, by a few tenths of an eV or, in the widest, by over 2 eV, so levels may lie further from one edge or both than is given, and one just inside the true gap may be missed.", "The remaining notes are on the crystal's structure and ground state.", "The crystal's relaxation moved far from the starting structure."]}, "run_times": {"this_property": ["Our DFT code, r²SCAN single point (10 atoms, 96 k-points): 8 s on 4 vCPUs (AMD EPYC).", "Our DFT code, HSE06 single point with band energies (10 atoms, 96 k-points, bands at 3 k-points): 15 min on 16 vCPUs (AMD EPYC).", "Our DFT code, r²SCAN single point with band energies (10 atoms, 225 k-points, bands at 4 k-points): 11 s on 4 vCPUs (AMD EPYC).", "Our DFT code, r²SCAN DFPT Γ-point phonons, permittivity and Born charges with their ground state (10 atoms, 135 k-points, further k-points of its own for the field's response): 41 s on 16 vCPUs (AMD EPYC).", "pydefect, finite-size charge corrections, 12 runs: 2 to 4 s each on 4 vCPUs, summing to 36 s.", "Its runs, timed or not, include those on the perfect crystal, and the semilocal search for the defect's structures."]}}